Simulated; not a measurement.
{"film": "amorphous In–Ga–Zn oxide (In:Ga:Zn = 4:1:1)", "defect": "an oxygen vacancy", "method": "Plane-wave PAW DFT in VASP 6.6.1, with the potentials In_d, Ga_d_GW, Zn, O and H, at 450 eV, in a periodic amorphous cell of about 72 metal atoms, made self-consistent at the one k-point (¼, ¼, ¼). Each run begins with a rough one in PBEsol, which in a charged cell gives a BRMIX warning, as it starts from neutral atoms. Every run is a single point at a structure that r²SCAN relaxed in our DFT code, in a cell that a learned potential had quenched. A defect's structure is a minimum from a search about one site. It needn't be the lowest there, nor its charge the stable one. The cell has one defect for about 100 O, and a uniform background cancels any charge. Its O are matched to the perfect film's by the least movement, which also names any vacant site, and a distance from the defect is from the nearest of that site and its H. The O K edge is the absorption of X-rays by one O's 1s electron, in the dipole approximation, as the mean of three polarisations. The cell is made self-consistent, without spin, with a whole 1s electron or half of one taken from that O and from the cell, in the meta-GGA r²SCAN or LAK. With that density held, the empty levels are found at four special k-points. A line's energy is its level, plus the cost in total energy of the whole hole in the same functional, plus one constant for each method, which puts crystalline ZnO's highest peak at 537.6 eV, the median of seven published spectra, which span 1.1 eV. Lines are Gaussians, 1 eV wide at half height, and there are no vibrations or excitations of a second electron. Everything is for 528 to 548 eV. The edge is where the cross-section first reaches 0.25 Mb, the mean energy is weighted by it, and a peak is a maximum that stands out by 3% of the highest. An initial-state shift is the depth of r²SCAN's 1s level with no hole, less the mean in the perfect cell. For that, the levels of the half of the atoms that lie furthest from the defect are aligned with the perfect cell's. The O is the hydroxyl's, or at a vacancy the one within 4 Å whose level the vacancy changes most, up or down. It's compared with the O at the same site of the perfect film. A film's spectrum would be the mean over all its O. The initial-state shifts aren't corrected for the charged defect's periodic images or background. In, Ga and Zn count as bonded to O within 2.65, 2.35 and 2.5 Å, and to H within 2.45, 2.2 and 2.25, and H to O within 1.3.", "film's_making": "The film is modelled by 7 cubic, periodic and stoichiometric cells of 174 atoms, with no surface and no hydrogen of their own. A learned potential cooled each from a melt, at 10 K/ps from 1,900 to 700 K, at no pressure. 1 more of this film's cells was dropped for beginning to crystallise. r²SCAN relaxed the cells to zero pressure, though a cube keeps a shear stress of about 1 GPa, and aged them: it put a vacancy (neutral, and +2) or a proton at each O, or a hydride beside each metal atom, relaxed, undid that and relaxed again, and kept any form that was over 0.04 eV lower with no O–O or metal–metal bond. A wider search can still find lower ones. A sputtered or ALD film isn't made so, and its structure may differ.", "known_errors": "At three sites in r²SCAN with a whole hole, a 3×3×3 mesh in place of the four k-points changed the cross-section by 1% on average, and moved the edge and peaks by at most 0.1 eV, though a faint peak can come or go. No larger cell was tried, and no second code has repeated a spectrum.", "lab_check": "Six measured peaks of crystalline β-Ga₂O₃, In₂O₃ and Mg(OH)₂ were compared with our nearest ones. On the scale that we had fixed beforehand, from the highest peaks of ZnO and MgO, r²SCAN's with a whole hole were 1.0 eV off on average, or 30% of the peaks' spacing, which misses our bar of 15%. That matched different peaks of MgO, so after seeing the spectra we set the scale here on ZnO alone. On it the miss is 0.5 eV (15%) with a whole hole in either functional, which is no fresh test. Half a hole does as well on the oxides, but gives no separate first peak in the hydroxide. The heights weren't checked, and we found no measured spectrum of a film like these or of a defect.", "series": "O K edges: oxygen vacancies in amorphous In–Ga–Zn oxide (In:Ga:Zn = 4:1:1)", "cell": {"name": "cell 1, site 98", "atoms_with_no_defect": "In48 Ga12 Zn12 O102", "side_Å": 13.16, "film's_density_g/cm³": 6.37}, "charge": "+2", "metals_about_the_vacant_site_in_the_perfect_film": "In4", "atoms_within_4_Å_of_the_defect_or_described_below,_by_their_numbers_in_this_cell,_xyz_in_Å": "the vacant site: 0.00 0.00 0.00; O 105: 1.66 -0.13 1.10; In 0: 1.86 -0.69 -0.84; In 23: -0.04 0.85 2.00; O 149: -1.09 2.11 0.00; O 153: 0.63 -0.06 -2.42; O 111: -2.62 -0.31 0.44; In 29: -0.97 1.50 -2.05; O 123: -0.71 -1.09 2.83; O 116: 1.24 -2.61 -1.33; O 135: -1.65 -2.09 -1.86; O 167: 0.95 2.66 1.77; In 7: -2.26 -1.91 1.63; O 129: -1.97 1.42 2.73; In 35: -0.04 -2.09 -3.07; In 21: -3.13 1.80 1.01; In 39: -3.40 -0.83 -1.37; O 168: -1.17 -3.52 0.95; O 154: -2.69 0.59 -2.67; O 172: 0.55 2.80 -2.62", "about_this_form": ["The film doesn't go back once this defect is undone, so its changes include a lasting rearrangement."], "O": "atom 105", "is": "the most changed O within 4 Å", "neighbours_(and_how_many_O_each_metal_has)": "In at 2.03 Å (4 O), In at 2.14 Å (4 O), In at 2.17 Å (6 O)", "from_the_defect_Å": 2.0, "in_the_perfect_film": "In at 2.06 Å (5 O), In at 2.09 Å (5 O), In at 2.11 Å (5 O)", "moved_from_there_Å": 0.65, "initial-state_shift_in_r²SCAN_eV": 0.32, "of_which_the_change_from_the_perfect_film_eV": 0.77, "absorption_in_the_perfect_film": {"cross-section_in_Mb_at_every_0.5_eV_from_528_eV": {"r²SCAN, whole hole": "0.00 0.00 0.00 0.00 0.02 0.07 0.21 0.43 0.60 0.73 0.80 0.77 0.72 0.69 0.67 0.62 0.53 0.49 0.56 0.66 0.72 0.71 0.70 0.68 0.59 0.50 0.45 0.43 0.41 0.38 0.37 0.39 0.39 0.36 0.32 0.29 0.29 0.29 0.30 0.34 0.37", "r²SCAN, half a hole": "0.00 0.00 0.00 0.02 0.05 0.14 0.28 0.43 0.58 0.72 0.82 0.84 0.78 0.74 0.76 0.73 0.63 0.62 0.70 0.79 0.83 0.82 0.86 0.83 0.73 0.64 0.59 0.53 0.47 0.46 0.48 0.50 0.47 0.41 0.36 0.34 0.34 0.33 0.36 0.39 0.39", "LAK, whole hole": "0.00 0.00 0.00 0.00 0.02 0.09 0.25 0.47 0.60 0.72 0.76 0.74 0.72 0.69 0.67 0.61 0.50 0.46 0.55 0.65 0.70 0.68 0.66 0.64 0.55 0.48 0.44 0.44 0.41 0.38 0.37 0.39 0.38 0.34 0.31 0.28 0.28 0.28 0.29 0.33 0.36"}, "peaks_in_eV_(and_Mb)": {"r²SCAN, whole hole": "533.0 (0.80), 538.2 (0.72)", "r²SCAN, half a hole": "533.3 (0.85), 539.1 (0.86), 543.4 (0.50)", "LAK, whole hole": "532.9 (0.76), 538.1 (0.70)"}, "edge_eV": {"r²SCAN, whole hole": 531.1, "r²SCAN, half a hole": 530.9, "LAK, whole hole": 531.0}, "mean_energy_eV": {"r²SCAN, whole hole": 538.28, "r²SCAN, half a hole": 538.42, "LAK, whole hole": 538.22}}, "absorption_with_the_defect": {"cross-section_in_Mb_at_every_0.5_eV_from_528_eV": {"r²SCAN, whole hole": "0.00 0.00 0.00 0.00 0.02 0.09 0.22 0.41 0.74 1.04 1.16 1.03 0.79 0.65 0.63 0.58 0.43 0.39 0.46 0.50 0.49 0.50 0.49 0.52 0.59 0.61 0.56 0.47 0.39 0.37 0.38 0.37 0.30 0.24 0.25 0.26 0.30 0.36 0.39 0.39 0.41", "r²SCAN, half a hole": "0.00 0.00 0.00 0.01 0.03 0.11 0.26 0.47 0.67 0.92 1.20 1.27 1.07 0.92 0.86 0.67 0.52 0.56 0.61 0.59 0.59 0.59 0.60 0.65 0.71 0.74 0.68 0.55 0.48 0.47 0.47 0.39 0.31 0.29 0.29 0.31 0.36 0.40 0.40 0.42 0.44", "LAK, whole hole": "0.00 0.00 0.00 0.00 0.04 0.13 0.24 0.45 0.80 1.07 1.14 0.98 0.77 0.64 0.60 0.52 0.39 0.37 0.46 0.50 0.48 0.48 0.47 0.50 0.57 0.59 0.55 0.47 0.39 0.36 0.37 0.35 0.29 0.24 0.25 0.26 0.30 0.35 0.38 0.38 0.40"}, "peaks_in_eV_(and_Mb)": {"r²SCAN, whole hole": "533.0 (1.16), 540.4 (0.61)", "r²SCAN, half a hole": "533.3 (1.28), 540.5 (0.74)", "LAK, whole hole": "532.9 (1.14), 540.4 (0.60)"}, "edge_eV": {"r²SCAN, whole hole": 531.11, "r²SCAN, half a hole": 530.98, "LAK, whole hole": 531.04}, "mean_energy_eV": {"r²SCAN, whole hole": 538.0, "r²SCAN, half a hole": 538.04, "LAK, whole hole": 537.93}}, "change_from_the_perfect_film_eV": {"edge": {"r²SCAN, whole hole": 0.01, "r²SCAN, half a hole": 0.09, "LAK, whole hole": 0.03}, "mean energy": {"r²SCAN, whole hole": -0.28, "r²SCAN, half a hole": -0.38, "LAK, whole hole": -0.29}}, "run_times": ["r²SCAN ground state, with core levels and field gradients, in VASP, 2 runs (173 to 174 atoms): 475 to 580 s each on 16 vCPUs (Intel Xeon).", "r²SCAN single point with a core hole, and its absorption at that density, in VASP, 2 runs (173 to 174 atoms): 1,965 to 2,471 s each on 16 vCPUs (AMD EPYC, Intel Xeon).", "r²SCAN single point with half a core hole, and its absorption at that density, in VASP, 2 runs (173 to 174 atoms): 2,595 to 3,052 s each on 16 vCPUs (AMD EPYC).", "LAK single point with a core hole, and its absorption at that density, in VASP, 2 runs (173 to 174 atoms): 1,896 to 1,916 s each on 16 vCPUs (AMD EPYC, Intel Xeon).", "LAK ground state, with core levels and field gradients, in VASP, 2 runs (173 to 174 atoms): 790 to 956 s each on 16 vCPUs (AMD EPYC)."]}